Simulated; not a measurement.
{"formula": "Cu3Ga3SiSe8", "space_group": "P-4", "property": "point defect", "of": {"defect": "interstitial H"}, "method": {"name": "HSE06 supercell at one k-point, with the atoms held where r²SCAN left them after a search in PBEsol, and corrected for its size", "program": "VASP 6.6.1, with our DFT code for the band gap and the permittivities, and pydefect 0.10.1 for the correction", "known_error": "Hydrogen's levels were 0.09 eV from measured ones on average in eight semiconductors."}, "notes": ["Charges from +1 to −1 were calculated, in a supercell of 60 atoms whose images lie 11.2 Å apart. There, at one mean-value k-point, away from Γ, VASP relaxed 13 defect structures with PBEsol, and then, with r²SCAN, the best at each charge that the defect held. A relaxation stops, often at its first step in the second functional, once it is predicted to gain under 4 meV more in the first or 8 meV in the second, and that gain is counted. One that runs out of steps may have up to 50 meV left. The size correction (after Kumagai and Oba) uses a static permittivity of 10.4 to 11.1 by axis.", "Only its likeliest places were calculated, so a lower one may have been missed. Only the nearest neighbours are listed, so longer bonds may be left out.", "The remaining notes are on the crystal's structure and ground state.", "r²SCAN puts Cu's and Ag's filled d levels too high, so such a compound's gap is typically 0.6 to 1.1 eV too narrow, and can close."], "structure": {"cell": {"a": 5.612, "c": 10.688}, "sites": [["Cu", "1a", 0, 0, 0], ["Cu", "2g", 0, 0.5, 0.2611], ["Ga", "1c", 0.5, 0.5, 0], ["Ga", "2g", 0, 0.5, 0.7418], ["Si", "1b", 0, 0, 0.5], ["Se", "4h", 0.2479, 0.2488, 0.3895], ["Se", "4h", 0.247, 0.7483, 0.1297]], "relaxed_in": "r²SCAN", "starting_structure": "a calculated one from the Materials Project"}, "values": {"host_band_gap_eV": 1.98, "stable_charges": [1, -1], "transition_levels": [{"charges": "+1/-1", "above_valence_band_eV": 1.2, "below_conduction_band_eV": 0.78}]}, "ground_state": {"method": "r²SCAN", "program": "our DFT code", "energy_above_hull_meV_per_atom": 6, "magnetic_order": "none"}, "notes_on_the_results": {"notes": ["VASP then ran HSE06 on three of the defect's structures and on the perfect cell, with the atoms held. Those are the states that were stable in r²SCAN or might become so, and the hybrid hasn't tested any other charge. The valence-band top is the perfect cell's highest level, moved by r²SCAN's step from its k-point to the true top, and the gap of 2.0 eV is HSE06's by our DFT code.", "As the Fermi level rises through the gap, the defect's charge goes from +1 to −1. (+1/−1) lies 1.20 eV above the valence-band top and 0.78 eV below the conduction-band bottom. It takes more than one electron at once (negative U), and there the charge 0 lies 0.76 eV higher by a hydrogen-like estimate.", "Counting from the valence-band top, the study from r²SCAN's energies, in the same gap, has (+1/−1) at 1.13 eV.", "At a charge of +1, it has 1 Se at 1.51 Å. At a charge of −1, it has 1 Si at 1.47 Å."]}, "run_times": {"this_property": ["Our DFT code, r²SCAN single point (15 atoms, 36 k-points): 15 s on 4 vCPUs (Intel Xeon).", "Our DFT code, HSE06 single point with band energies (15 atoms, 75 k-points, bands at 2 k-points): 3.5 min on 16 vCPUs (AMD EPYC).", "Our DFT code, r²SCAN single point with band energies (15 atoms, 75 k-points, bands at 4 k-points): 22 s on 4 vCPUs (Intel Xeon).", "Our DFT code, r²SCAN DFPT Γ-point phonons, permittivity and Born charges with their ground state (15 atoms, 64 k-points, 216-point k-mesh for the density and further k-points of its own for the field's response): 3.0 min on 16 vCPUs (Intel Xeon).", "pydefect, finite-size charge corrections, 15 runs: 1 to 2 s each on 4 vCPUs (AMD EPYC), summing to 29 s.", "Its runs, timed or not, include those on the perfect crystal, and the semilocal search for the defect's structures."]}}